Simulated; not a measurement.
{"formula": "NaZn2BO4", "space_group": "I-42m", "property": "Bader charges", "method": {"name": "r²SCAN, with Bader's analysis of the density", "program": "our DFT code", "known_error": "In our tests on over 100 crystals, our DFT code's and VASP's mean charges of an element differed by 0.01 e in the median, and by about 0.3 e at most, in perchlorates, where our DFT code's match a calculation with all the electrons."}, "notes": ["A Bader charge is not an oxidation state: in a salt it's usually smaller, and in an alloy it also counts how the atoms share the space.", "Our own script averages the atoms' charges, and gives any maximum of the density on a bond between two like atoms of a non-metal or metalloid to those atoms.", "The remaining notes are on the crystal's structure and ground state.", "The gap in r²SCAN is typically 20 to 30% too narrow, by our tests."], "values": {"mean_charges_e": {"Na": 0.87, "Zn": 1.28, "B": 2.42, "O": -1.46}, "mean_basin_volumes_Å3": {"Na": 7.5, "Zn": 10.3, "B": 1.2, "O": 12.6}}, "structure": {"cell": {"a": 4.78, "c": 6.981}, "sites": [["Na", "2a", 0, 0, 0], ["Zn", "4d", 0, 0.5, 0.25], ["B", "2b", 0, 0, 0.5], ["O", "8i", 0.1827, 0.1827, 0.3811]], "relaxed_in": "r²SCAN", "starting_structure": "a calculated one from the Alexandria database"}, "ground_state": {"method": "r²SCAN", "program": "our DFT code", "energy_above_hull_meV_per_atom": 33, "magnetic_order": "none"}, "run_times": {"this_property": ["Our DFT code, r²SCAN single point with Bader charges (8 atoms, 8×8×8 k-mesh): 18 s on 4 vCPUs (Intel Xeon)."]}}